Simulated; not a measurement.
{"formula": "RhPdZn6", "space_group": "P4/mmm", "property": "orbital make-up of the electronic states", "method": {"name": "r²SCAN, with Löwdin's projections of the states", "program": "our DFT code", "known_error": "In our tests on 61 crystals, our DFT code and VASP agreed within 0.05 eV on a centre and 1 point on a share nine times in ten, but another choice of orbitals often changes a share by 10 to 60% of itself, and typically moves a centre by 0.1 eV, or by 0.3 for an early metal's d and 0.7 for a metal's p."}, "notes": ["Our DFT code projects the states on free atoms' orbitals, made orthogonal by Löwdin's method, and our own script averages over energy, so counts and shares are approximate.", "A shell's centre is the mean energy of the middle 80% of its filled states, over all its element's atoms, and its marks are the means around their 10% and 90% points. Its count includes its share of the bonds, so a formally empty shell has one too.", "In our tests against measurement (in arXiv:1505.05245 and arXiv:2007.11150), r²SCAN put the d states of Zn and Cd 1.6 to 3.2 eV too high.", "Energies are from the Fermi level, and states are counted down to −12 eV, or −17 for Zn 3d. A shell may have gaps between its marks, so its centre is a mean and needn't be a level. Weight in a distant band can pull a mark far out, and the centre too.", "Densities of states are of both spins, and are converged to about 5%, except beside narrow peaks and in dips. Those at the Fermi level are averaged over about 0.1 eV, so beside a steep edge they take in its tail."], "caution": "Some of these results are doubtful; see the notes after them.", "values": {"filled_shells": {"Rh 4d": {"electrons_per_atom": 8.9, "centre_eV": -2.51, "lower_mark_eV": -4.9, "upper_mark_eV": -0.9}, "Pd 4d": {"electrons_per_atom": 9.6, "centre_eV": -3.63, "lower_mark_eV": -5.7, "upper_mark_eV": -2.2}, "Zn 3d": {"electrons_per_atom": 10.0, "centre_eV": -7.78, "lower_mark_eV": -8.4, "upper_mark_eV": -7.2}}, "states_at_the_fermi_level_per_eV_per_atom": 0.35, "mean_states_per_eV_per_atom_in_ranges_from_the_fermi_level": {"−1.5 to 0 eV": 0.39, "−0.3 to 0 eV": 0.39, "0 to 0.3 eV": 0.33, "0 to 1.5 eV": 0.26}, "shares_at_the_fermi_level_percent": {"Rh 4d": 21, "Pd 4d": 7, "Zn 3d": 2, "the rest": 71}, "states_at_the_fermi_level_per_eV_per_atom_of_its_element": {"Rh 4d": 0.59, "Pd 4d": 0.19, "Zn 3d": 0.01}}, "structure": {"cell": {"a": 3.783, "c": 7.635}, "sites": [["Rh", "1a", 0, 0, 0], ["Pd", "1b", 0, 0, 0.5], ["Zn", "1c", 0.5, 0.5, 0], ["Zn", "1d", 0.5, 0.5, 0.5], ["Zn", "4i", 0, 0.5, 0.2465]], "relaxed_in": "r²SCAN", "starting_structure": "a calculated one from the Alexandria database"}, "ground_state": {"method": "r²SCAN", "program": "our DFT code", "energy_above_hull_meV_per_atom": 28, "magnetic_order": "none"}, "notes_on_the_results": {"notes": ["Within 1.5 eV of the Fermi level the density of states, per eV and atom and averaged over about 0.1 eV, is highest (0.47) at −0.55 eV. Within 1.5 eV of the Fermi level it is lowest (0.17) at +1.05 eV.", "The rest of the states lies in shells that aren't named, such as most elements' outer s, or in no orbital, as between the atoms. At the Fermi level it is so large that the named shells are a poor description. Most metals' empty p shells aren't projected on, so their neighbours' counts and shares take in part of that weight."]}, "run_times": {"this_property": ["Our DFT code, r²SCAN single point with density of states (8 atoms, 405 k-points, 2,601-point k-mesh for the density of states): 33 s on 4 vCPUs (AMD EPYC)."]}}